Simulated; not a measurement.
{"formula": "AgZnAlF6", "space_group": "P-31c", "property": "point defect", "of": {"defect": "Si on Al's site"}, "method": {"name": "HSE06 supercell at one k-point, with the atoms held where r²SCAN left them after a search in PBEsol, and corrected for its size", "program": "VASP 6.6.1, with our DFT code for the band gap and the permittivities, and pydefect 0.10.1 for the correction"}, "notes": ["Charges from +1 to −1 were calculated, in a supercell of 72 atoms whose images lie 10.2 Å apart. There, at one mean-value k-point, away from Γ, VASP relaxed eleven defect structures with PBEsol, and then, with r²SCAN, the best at each charge that the defect held. A relaxation stops, often at its first step in the second functional, once it is predicted to gain under 4 meV more in the first or 8 meV in the second, and that gain is counted. One that runs out of steps may have up to 50 meV left. The size correction (after Kumagai and Oba) uses a static permittivity of 5.9 to 6.0 by axis.", "Only the nearest neighbours are listed, so longer bonds may be left out.", "The remaining notes are on the crystal's structure and ground state.", "r²SCAN puts Cu's and Ag's filled d levels too high, so such a compound's gap is typically 1 to 2 eV too narrow, and can close."], "caution": "Some of these results are doubtful; see the notes after them.", "values": {"host_band_gap_eV": 4.65, "stable_charges": null, "transition_levels": [{"charges": "+1/-1", "above_valence_band_eV": null, "below_conduction_band_eV": null}]}, "structure": {"cell": {"a": 5.159, "c": 10.248}, "sites": [["Ag", "2b", 0, 0, 0], ["Zn", "2c", "1/3", "2/3", 0.25], ["Al", "2d", "2/3", "1/3", 0.25], ["F", "12i", 0.0313, 0.3894, 0.6501]], "relaxed_in": "r²SCAN", "starting_structure": "a calculated one from the Alexandria database"}, "ground_state": {"method": "r²SCAN", "program": "our DFT code", "energy_above_hull_meV_per_atom": 32, "magnetic_order": "none"}, "notes_on_the_results": {"notes": ["VASP then ran HSE06 on four of the defect's structures and on the perfect cell, with the atoms held. Those are the states that were stable in r²SCAN or might become so, and the hybrid hasn't tested any other charge. The valence-band top is the perfect cell's highest level, moved by r²SCAN's step from its k-point to the true top, and the gap of 4.6 eV is HSE06's by our DFT code.", "As the Fermi level rises through the gap, the defect's charge seems to go from +1 to −1. (+1/−1) isn't settled: at a charge of 0, the study in r²SCAN, with self-interaction taken out, traps its electron, and the hybrid binds it less than that study does, and by under 0.6 eV if at all, on a structure from that study. Whatever that state's energy, the charges +1 and −1 cross 4.01 eV above the valence-band top and 0.64 eV below the conduction-band bottom, so the donor level is at least that deep. The charge of −1 may not be stable at all, since the state at a charge of 0 may lie lower.", "Counting from the valence-band top, the study from r²SCAN's energies, in the same gap, has (+1/−1) at 3.78 eV.", "At a charge of +1, it has 6 F at 1.71 Å, where Al had 6 F at 1.81 Å. At a charge of −1, it has 6 F at 1.64 to 1.72 Å, where Al had 6 F at 1.81 Å, and lies 0.8 Å off the site, and one Ag atom has moved 1.4 Å off its site.", "At a charge of −1 the extra electrons spread widely from each of the search's usual starting structures that settled in PBEsol, whose conduction band lies too low. So four distorted starting structures were relaxed again at a k-point where that band lies 0.96 eV higher. The lowest structure that kept those electrons localised was relaxed in r²SCAN at the usual k-point, and kept them there too.", "These further numbers aren't settled. A state at a charge of 0 isn't counted, since a carrier is bound less than in r²SCAN with its self-interaction taken out. If it is counted, then by HSE06's own states, at +1, 0 and −1, (+1/0) lies 0.29 eV inside the conduction band. At a charge of 0 another structure lies 0.20 eV lower, but there a carrier has a wide orbital, which in so small a cell gains too much by exchange with itself.", "HSE06 often makes so wide a gap too narrow, by a few tenths of an eV or, in the widest, by over 2 eV, so levels may lie further from one edge or both than is given, and one just inside the true gap may be missed."], "on_the_method": {"known_error": "Twenty donors' levels were 0.13 eV from measured ones on average, but the eight deeper than 0.1 eV were 0.3 off and the worst 1.2."}}, "run_times": {"this_property": ["Our DFT code, r²SCAN single point, 2 runs (18 atoms): 7 s (48 k-points) and 13 s (196 k-points) on 4 vCPUs (AMD EPYC).", "Our DFT code, HSE06 single point with band energies (18 atoms, 32 k-points, bands at 2 k-points): 34 s on 16 vCPUs (Intel Xeon).", "Our DFT code, r²SCAN single point with band energies (18 atoms, 108 k-points, bands at 4 k-points): 12 s on 4 vCPUs (AMD EPYC).", "Our DFT code, r²SCAN DFPT Γ-point phonons, permittivity and Born charges with their ground state (18 atoms, 48 k-points, further k-points of its own for the field's response): 45 s on 16 vCPUs (AMD EPYC).", "pydefect, finite-size charge corrections, 16 runs: 2 to 4 s each on 4 vCPUs (AMD EPYC), summing to 44 s.", "Its runs, timed or not, include those on the perfect crystal, and the semilocal search for the defect's structures."]}}